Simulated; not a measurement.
{"material": "amorphous B₀.₉Ti₀.₁O₁.₅₅ on monolayer MoS₂", "family": "amorphous insulators on monolayer channels", "design": {"channel": "MoS2", "host": "B", "guest": "Ti", "share": 0.1, "nitrogen": 0}, "what": "one periodic stack of amorphous B₀.₉Ti₀.₁O₁.₅₅ and monolayer MoS₂, with two interfaces", "formula": "Mo12Ti5B50H8O89S24", "method": "A stack is periodic, with one perfect trigonal prismatic sheet of 12 formula units between the two faces of a film of the insulator. The film was melted and quenched alone by the learned potential PET-MAD, with every mass set to 25 u, and four hydrogens on each face, which extra anions balance (two H₂O in an oxide). Restraints kept it within 21 Å, the anions apart, and each hydrogen on an anion near its face. That potential, with D3's dispersion, laid the sheet on the film and set the stack's height. Then r²SCAN+rVV10 relaxed its atoms for up to about eight steps at Γ, and r²SCAN at one other k-point lined up the sheet and the film's middle by the potentials at their atoms. The insulator's edges are medians over 6 cells of the glass alone, which PET-MAD quenched and r²SCAN relaxed. They are from PBE0 with 1/ε∞ of exact exchange, in one snapshot of PET-MAD's zero-point and 300 K vibrations. The sheet is cut from the 2H crystal, as r²SCAN+rVV10 relaxes that. Its edges are the free sheet's in HSE06, each moved as spin–orbit coupling moves r²SCAN's. The code is our DFT code, but for the crystal, the spin–orbit shifts and the glass's ε∞, which are VASP's.", "check_against_measurements": {"summary": "This method failed its check, against 20 barriers for holes by photoemission on MoS₂ and WS₂ of one or more layers. A change of insulator was 1.31 eV off (root mean square), where 0.5 was allowed and predicting no change gives 1.28. The values were 1.0 eV off, and the worst, one each of TiO₂ and ZnO, 2.5 eV. Three changes of channel on silica were 0.95 eV off, against 0.57. Six conduction edges by internal photoemission were from 0.4 eV too low to 1.4 eV too high. These figures are from before hydrogen was tethered to the anions in the melt. The channel's gap, which the barrier for electrons subtracts, is unchecked, as are the density, the permittivity and the bonds.", "properties": {}}, "caveats": ["The barriers rest on the dipoles of the film's faces, which the potential and the assumed amount of hydrogen set, and the standard errors leave that out. The potential feels no long-range field, and nothing keeps a film unpolarised. So a stack's barriers are for the film's middle, between faces whose own can differ by 2 eV. An insulator that is grown on a sheet may meet it quite differently, and its screening of the sheet's gap isn't included.", "A stack has a gap if r²SCAN gives it over 0.3 eV at its one k-point. The others are averaged in, and the mean is unsound if they are the majority.", "By our own rule, a cell is partly crystallised if its cations' strongest Bragg peak is over half a perfect crystal's. Glassy ones have 0.15 to 0.4 of it, and some lie between.", "The hybrid's gaps of these glasses can miss those of real films by about 2 eV either way. Silica's is 9.9 eV against a measured 8.9 (Afanas'ev and Stesmans, 2000).", "The quick quench leaves defects in some films, such as molecules of water, or silicon with under four anions."], "this_stack": {"electron_barrier_ev": 2.382, "hole_barrier_ev": 4.202, "r2scan_gap_at_one_k_point_ev": 2.136}, "mean_of_all_stacks": {"electron_barrier_ev": 2.406, "hole_barrier_ev": 4.178, "percent_with_a_gap": 93.75}, "partly_crystallised": false, "strongest_bragg_peak_of_the_cations": 0.175, "closest_pair_across_without_hydrogen": {"atoms": "S–B", "angstrom": 2.84}, "hydrogens_on_no_anion": 0, "oxygens_with_two_or_more_hydrogens": 0, "quench_ps": 15.3, "structure_from_learned_potential": {"lattice_angstrom": [[11.0, 0.0, 0.0], [-5.5, 9.526, 0.0], [0.0, 0.0, 26.6]], "sites_fractional": [["Mo", 0.164, 0.6705, 0.0487], ["S", 0.8322, 0.3381, 0.9902], ["S", 0.8318, 0.3387, 0.1073], ["Mo", 0.3312, 0.0037, 0.0487], ["S", 0.9985, 0.671, 0.9901], ["S", 0.9977, 0.6715, 0.1069], ["Mo", 0.1644, 0.1714, 0.0488], ["S", 0.8315, 0.8376, 0.99], ["S", 0.8317, 0.8378, 0.107], ["Mo", 0.3309, 0.5049, 0.0491], ["S", 0.9982, 0.1715, 0.9903], ["S", 0.9976, 0.171, 0.1072], ["Mo", 0.4986, 0.8376, 0.0486], ["S", 0.1647, 0.5045, 0.9905], ["S", 0.1641, 0.5048, 0.1074], ["Mo", 0.4982, 0.3389, 0.0484], ["S", 0.1651, 0.0048, 0.9902], ["S", 0.1642, 0.0041, 0.1071], ["Mo", 0.6648, 0.671, 0.0484], ["S", 0.3308, 0.3392, 0.9906], ["S", 0.3317, 0.3385, 0.1073], ["Mo", 0.8318, 0.0041, 0.0485], ["S", 0.4972, 0.6709, 0.9904], ["S", 0.4986, 0.6718, 0.1073], ["Mo", 0.6667, 0.1711, 0.0487], ["S", 0.3316, 0.8374, 0.9902], ["S", 0.3314, 0.8368, 0.1069], ["Mo", 0.8318, 0.5047, 0.0485], ["S", 0.4993, 0.1709, 0.9906], ["S", 0.4992, 0.1725, 0.1063], ["Mo", 0.9977, 0.8371, 0.0484], ["S", 0.6648, 0.5044, 0.9898], ["S", 0.6649, 0.505, 0.1069], ["Mo", 0.9979, 0.3379, 0.0489], ["S", 0.6653, 0.004, 0.99], ["S", 0.6657, 0.0038, 0.1069], ["O", 0.1658, 0.6186, 0.4618], ["B", 0.2744, 0.9117, 0.4032], ["O", 0.3824, 0.6305, 0.5754], ["B", 0.1736, 0.3398, 0.6646], ["O", 0.3704, 0.0275, 0.4284], ["B", 0.6484, 0.011, 0.7363], ["B", 0.9447, 0.2401, 0.4407], ["O", 0.2124, 0.4417, 0.4885], ["O", 0.0618, 0.687, 0.7103], ["O", 0.4581, 0.1468, 0.789], ["O", 0.0869, 0.3219, 0.7043], ["B", 0.3341, 0.8435, 0.3179], ["B", 0.4746, 0.7281, 0.5421], ["O", 0.3808, 0.6129, 0.4015], ["O", 0.8064, 0.1586, 0.4269], ["B", 0.682, 0.36, 0.4525], ["B", 0.1315, 0.4805, 0.4623], ["O", 0.0958, 0.354, 0.2783], ["O", 0.9301, 0.9487, 0.3184], ["Ti", 0.7617, 0.6362, 0.4245], ["O", 0.816, 0.9532, 0.449], ["O", 0.7403, 0.2926, 0.5972], ["O", 0.7355, 0.5508, 0.614], ["O", 0.1591, 0.8155, 0.429], ["B", 0.8851, 0.0406, 0.7367], ["O", 0.4939, 0.3474, 0.2289], ["O", 0.1495, 0.938, 0.245], ["O", 0.0101, 0.0461, 0.238], ["O", 0.884, 0.1902, 0.6061], ["B", 0.1065, 0.6678, 0.6652], ["O", 0.7719, 0.407, 0.4941], ["O", 0.3666, 0.0132, 0.205], ["O", 0.0064, 0.3829, 0.4403], ["B", 0.9987, 0.3687, 0.832], ["O", 0.88, 0.7084, 0.2607], ["O", 0.5205, 0.7882, 0.6614], ["O", 0.2457, 0.399, 0.773], ["O", 0.8648, 0.9594, 0.6947], ["B", 0.5136, 0.2464, 0.3226], ["B", 0.891, 0.5346, 0.497], ["B", 0.118, 0.3655, 0.7535], ["B", 0.5881, 0.2453, 0.771], ["O", 0.7876, 0.0771, 0.7491], ["B", 0.7761, 0.6902, 0.6112], ["O", 0.6066, 0.0221, 0.6893], ["B", 0.8706, 0.5919, 0.24], ["O", 0.5936, 0.6311, 0.4078], ["O", 0.3097, 0.4488, 0.6632], ["B", 0.5056, 0.7001, 0.8461], ["O", 0.1141, 0.4498, 0.8608], ["O", 0.9951, 0.0801, 0.7685], ["B", 0.4899, 0.1475, 0.4146], ["B", 0.6783, 0.6992, 0.5257], ["O", 0.8933, 0.1322, 0.2877], ["O", 0.0159, 0.98, 0.4929], ["B", 0.2714, 0.01, 0.5555], ["O", 0.5764, 0.2239, 0.4533], ["B", 0.3446, 0.0902, 0.7569], ["O", 0.3802, 0.143, 0.5475], ["O", 0.9898, 0.4344, 0.5948], ["O", 0.4733, 0.9515, 0.6165], ["O", 0.9844, 0.5785, 0.2298], ["O", 0.5826, 0.6581, 0.8735], ["B", 0.1374, 0.0558, 0.2362], ["B", 0.3154, 0.2619, 0.8613], ["O", 0.3676, 0.3992, 0.8469], ["O", 0.6858, 0.8017, 0.3305], ["O", 0.3861, 0.1888, 0.2973], ["O", 0.9593, 0.6637, 0.7886], ["B", 0.4199, 0.9042, 0.5696], ["O", 0.1235, 0.2487, 0.6248], ["O", 0.8712, 0.287, 0.8543], ["B", 0.9614, 0.2624, 0.2642], ["B", 0.8207, 0.8332, 0.3402], ["B", 0.5019, 0.0649, 0.2085], ["B", 0.2671, 0.9279, 0.2415], ["O", 0.524, 0.1906, 0.3661], ["O", 0.524, 0.3839, 0.5436], ["O", 0.2238, 0.6557, 0.6642], ["O", 0.4003, 0.6125, 0.8138], ["O", 0.7297, 0.741, 0.5737], ["B", 0.9392, 0.0395, 0.2819], ["O", 0.4249, 0.799, 0.3278], ["B", 0.8694, 0.3046, 0.5997], ["O", 0.0135, 0.3643, 0.7811], ["O", 0.9486, 0.6183, 0.4538], ["B", 0.9265, 0.7094, 0.8319], ["O", 0.6962, 0.4498, 0.415], ["B", 0.2981, 0.3863, 0.4841], ["O", 0.4996, 0.2881, 0.6445], ["O", 0.5991, 0.3048, 0.7248], ["B", 0.8927, 0.8518, 0.6902], ["B", 0.9505, 0.0359, 0.4662], ["B", 0.5351, 0.9188, 0.6549], ["O", 0.3013, 0.9041, 0.5553], ["O", 0.558, 0.6986, 0.512], ["O", 0.1852, 0.155, 0.849], ["O", 0.897, 0.3, 0.2289], ["O", 0.9796, 0.0712, 0.5668], ["O", 0.2859, 0.2828, 0.516], ["O", 0.2178, 0.9921, 0.7747], ["Ti", 0.6278, 0.3711, 0.5957], ["O", 0.6135, 0.9294, 0.4096], ["O", 0.7502, 0.6681, 0.4916], ["O", 0.7067, 0.2825, 0.7973], ["Ti", 0.5375, 0.7715, 0.3705], ["O", 0.039, 0.6607, 0.6213], ["O", 0.6294, 0.3561, 0.3007], ["B", 0.6227, 0.3998, 0.2526], ["B", 0.4529, 0.5548, 0.4212], ["O", 0.8546, 0.6117, 0.8678], ["O", 0.8528, 0.7592, 0.374], ["O", 0.0193, 0.1774, 0.4561], ["O", 0.4031, 0.4346, 0.4488], ["Ti", 0.3615, 0.6261, 0.643], ["B", 0.9887, 0.7222, 0.7419], ["B", 0.0947, 0.685, 0.4475], ["O", 0.538, 0.8367, 0.8527], ["O", 0.8622, 0.7771, 0.6476], ["B", 0.3773, 0.2417, 0.2511], ["O", 0.5522, 0.9414, 0.7731], ["O", 0.2524, 0.1837, 0.2267], ["B", 0.7432, 0.0138, 0.4284], ["O", 0.4825, 0.8548, 0.5373], ["O", 0.9698, 0.8488, 0.8401], ["O", 0.2977, 0.844, 0.2682], ["O", 0.3592, 0.1348, 0.7081], ["B", 0.5811, 0.9527, 0.8242], ["O", 0.2804, 0.8941, 0.3527], ["O", 0.7375, 0.4862, 0.2265], ["O", 0.9488, 0.8208, 0.7315], ["B", 0.9981, 0.1716, 0.6008], ["O", 0.6283, 0.1182, 0.2145], ["B", 0.4867, 0.2431, 0.6921], ["O", 0.405, 0.2407, 0.8906], ["O", 0.9618, 0.5908, 0.5399], ["O", 0.1391, 0.9824, 0.5655], ["B", 0.0502, 0.0163, 0.5425], ["B", 0.3307, 0.469, 0.8125], ["B", 0.3951, 0.2706, 0.535], ["O", 0.6552, 0.0793, 0.8477], ["B", 0.7424, 0.2143, 0.8319], ["B", 0.995, 0.5599, 0.5856], ["Ti", 0.0822, 0.0102, 0.8063], ["H", 0.7986, 0.2299, 0.2227], ["H", 0.9549, 0.4811, 0.2214], ["H", 0.1348, 0.4429, 0.2613], ["H", 0.9758, 0.7829, 0.2657], ["H", 0.8349, 0.6524, 0.8964], ["H", 0.0934, 0.4471, 0.8961], ["H", 0.3688, 0.1433, 0.8986], ["H", 0.5444, 0.5577, 0.8708]]}, "structure_after_r2scan": {"lattice_angstrom": [[11.0, 0.0, 0.0], [-5.5, 9.526, 0.0], [0.0, 0.0, 26.6]], "sites_fractional": [["Mo", 0.1781, 0.6887, 0.0426], ["S", 0.8454, 0.3553, 0.9834], ["S", 0.845, 0.3552, 0.1011], ["Mo", 0.3449, 0.0216, 0.0423], ["S", 0.012, 0.6884, 0.9836], ["S", 0.0109, 0.6883, 0.1012], ["Mo", 0.1786, 0.1887, 0.0421], ["S", 0.8449, 0.8544, 0.9831], ["S", 0.8449, 0.8548, 0.1007], ["Mo", 0.3451, 0.5219, 0.0425], ["S", 0.0119, 0.1887, 0.9834], ["S", 0.0115, 0.188, 0.1008], ["Mo", 0.5119, 0.8554, 0.0424], ["S", 0.1786, 0.5224, 0.984], ["S", 0.178, 0.5216, 0.1012], ["Mo", 0.5118, 0.3557, 0.0418], ["S", 0.1786, 0.0218, 0.9834], ["S", 0.178, 0.0219, 0.101], ["Mo", 0.6781, 0.6883, 0.042], ["S", 0.3447, 0.3556, 0.9833], ["S", 0.3454, 0.355, 0.101], ["Mo", 0.8451, 0.0213, 0.0419], ["S", 0.511, 0.6891, 0.9839], ["S", 0.5121, 0.6887, 0.1011], ["Mo", 0.6797, 0.1884, 0.0421], ["S", 0.3449, 0.855, 0.9837], ["S", 0.3452, 0.8554, 0.1012], ["Mo", 0.8448, 0.5217, 0.0421], ["S", 0.5125, 0.1879, 0.9838], ["S", 0.513, 0.1894, 0.1], ["Mo", 0.0115, 0.8549, 0.0421], ["S", 0.6783, 0.5218, 0.9832], ["S", 0.678, 0.5218, 0.1007], ["Mo", 0.0114, 0.355, 0.0424], ["S", 0.6784, 0.0213, 0.9833], ["S", 0.6795, 0.0217, 0.1008], ["O", 0.1598, 0.6429, 0.4575], ["B", 0.2618, 0.9275, 0.4014], ["O", 0.3878, 0.6346, 0.5784], ["B", 0.1471, 0.2965, 0.6543], ["O", 0.3608, 0.0406, 0.4276], ["B", 0.6537, 0.963, 0.7439], ["B", 0.9417, 0.2652, 0.4363], ["O", 0.2007, 0.4651, 0.4884], ["O", 0.0376, 0.6238, 0.7143], ["O", 0.4655, 0.1012, 0.7832], ["O", 0.0752, 0.2821, 0.6977], ["B", 0.3428, 0.8795, 0.3166], ["B", 0.4808, 0.7534, 0.5528], ["O", 0.3763, 0.6294, 0.3959], ["O", 0.8005, 0.1806, 0.428], ["B", 0.6643, 0.3773, 0.457], ["B", 0.123, 0.5046, 0.4604], ["O", 0.0512, 0.3669, 0.3143], ["O", 0.9339, 0.9588, 0.3244], ["Ti", 0.7543, 0.6609, 0.4331], ["O", 0.8258, 0.979, 0.4394], ["O", 0.6865, 0.2396, 0.586], ["O", 0.7368, 0.5168, 0.6004], ["O", 0.1417, 0.8336, 0.426], ["B", 0.8897, 0.9967, 0.737], ["O", 0.5243, 0.3783, 0.2359], ["O", 0.1708, 0.9902, 0.2502], ["O", 0.0376, 0.1075, 0.2544], ["O", 0.8427, 0.1513, 0.5947], ["B", 0.0794, 0.6123, 0.6677], ["O", 0.7603, 0.4208, 0.4966], ["O", 0.3781, 0.064, 0.2025], ["O", 0.9973, 0.4071, 0.439], ["B", 0.0021, 0.3217, 0.827], ["O", 0.9071, 0.7394, 0.2633], ["O", 0.4875, 0.7283, 0.6772], ["O", 0.2523, 0.4049, 0.7598], ["O", 0.8524, 0.9036, 0.697], ["B", 0.5377, 0.2622, 0.3268], ["B", 0.8864, 0.5429, 0.4984], ["B", 0.1152, 0.3378, 0.7452], ["B", 0.5951, 0.2083, 0.7684], ["O", 0.7932, 0.0271, 0.7558], ["B", 0.7579, 0.6447, 0.6161], ["O", 0.61, 0.9715, 0.6969], ["B", 0.9004, 0.6194, 0.2472], ["O", 0.591, 0.6679, 0.4188], ["O", 0.2855, 0.3985, 0.648], ["B", 0.4951, 0.6664, 0.8506], ["O", 0.123, 0.3966, 0.854], ["O", 0.0144, 0.0489, 0.7609], ["B", 0.4854, 0.1593, 0.4167], ["B", 0.6864, 0.7223, 0.5374], ["O", 0.8746, 0.1341, 0.3022], ["O", 0.0379, 0.0136, 0.4768], ["B", 0.2693, 0.0332, 0.5614], ["O", 0.5581, 0.2408, 0.4572], ["B", 0.3512, 0.0562, 0.7521], ["O", 0.3731, 0.1717, 0.5535], ["O", 0.9343, 0.395, 0.593], ["O", 0.4247, 0.889, 0.6401], ["O", 0.0145, 0.6032, 0.2421], ["O", 0.5617, 0.6103, 0.877], ["B", 0.1607, 0.111, 0.2474], ["B", 0.3322, 0.2434, 0.8486], ["O", 0.3681, 0.3738, 0.8307], ["O", 0.6867, 0.8176, 0.3345], ["O", 0.4095, 0.2215, 0.3041], ["O", 0.9601, 0.6282, 0.7956], ["B", 0.4015, 0.9025, 0.5907], ["O", 0.0812, 0.2062, 0.6152], ["O", 0.8773, 0.2438, 0.8515], ["B", 0.9392, 0.2736, 0.2863], ["B", 0.8202, 0.8457, 0.3454], ["B", 0.5133, 0.1088, 0.2013], ["B", 0.2882, 0.9817, 0.2416], ["O", 0.5417, 0.1991, 0.3698], ["O", 0.5084, 0.4062, 0.5423], ["O", 0.1877, 0.586, 0.6636], ["O", 0.3958, 0.5953, 0.8139], ["O", 0.7176, 0.7216, 0.5878], ["B", 0.9441, 0.0631, 0.2938], ["O", 0.4307, 0.8322, 0.328], ["B", 0.8195, 0.2618, 0.5913], ["O", 0.0083, 0.319, 0.7759], ["O", 0.9377, 0.6345, 0.4568], ["B", 0.9156, 0.6828, 0.8338], ["O", 0.6746, 0.4723, 0.4223], ["B", 0.2843, 0.4075, 0.4837], ["O", 0.5057, 0.2965, 0.6481], ["O", 0.607, 0.2807, 0.7248], ["B", 0.874, 0.7919, 0.6967], ["B", 0.9632, 0.0652, 0.4531], ["B", 0.508, 0.861, 0.6709], ["O", 0.3066, 0.9424, 0.5794], ["O", 0.586, 0.7558, 0.5248], ["O", 0.2052, 0.1264, 0.8405], ["O", 0.896, 0.316, 0.2456], ["O", 0.9485, 0.0459, 0.5519], ["O", 0.2685, 0.3001, 0.5148], ["O", 0.2242, 0.9524, 0.7678], ["Ti", 0.5957, 0.341, 0.5888], ["O", 0.6084, 0.9505, 0.4121], ["O", 0.7611, 0.7027, 0.5008], ["O", 0.7122, 0.2413, 0.7951], ["Ti", 0.5372, 0.7964, 0.371], ["O", 0.0201, 0.6251, 0.6244], ["O", 0.6581, 0.3621, 0.304], ["B", 0.6533, 0.4198, 0.2581], ["B", 0.4467, 0.5797, 0.4225], ["O", 0.8113, 0.5902, 0.8638], ["O", 0.8453, 0.7659, 0.3791], ["O", 0.0255, 0.2071, 0.4444], ["O", 0.3931, 0.4591, 0.4501], ["Ti", 0.3408, 0.5838, 0.6434], ["B", 0.981, 0.6742, 0.7474], ["B", 0.0823, 0.7048, 0.4461], ["O", 0.5351, 0.8032, 0.8625], ["O", 0.8168, 0.6873, 0.6624], ["B", 0.4043, 0.2815, 0.2589], ["O", 0.5583, 0.8975, 0.7809], ["O", 0.2771, 0.2382, 0.2378], ["B", 0.7429, 0.0365, 0.4263], ["O", 0.4656, 0.8694, 0.5533], ["O", 0.9771, 0.8258, 0.8402], ["O", 0.3284, 0.9018, 0.2665], ["O", 0.3654, 0.1211, 0.7065], ["B", 0.5809, 0.9166, 0.832], ["O", 0.2702, 0.9089, 0.3512], ["O", 0.7684, 0.5125, 0.2338], ["O", 0.9486, 0.7788, 0.736], ["B", 0.9587, 0.1367, 0.5892], ["O", 0.6393, 0.1544, 0.2058], ["B", 0.4936, 0.2334, 0.6929], ["O", 0.4364, 0.2417, 0.8758], ["O", 0.9698, 0.5846, 0.5391], ["O", 0.1316, 0.9885, 0.5537], ["B", 0.0447, 0.0207, 0.5281], ["B", 0.3289, 0.4543, 0.8031], ["B", 0.3798, 0.2945, 0.5349], ["O", 0.6518, 0.0475, 0.8525], ["B", 0.7446, 0.1757, 0.8321], ["B", 0.9675, 0.5311, 0.586], ["Ti", 0.0941, 0.976, 0.8016], ["H", 0.8078, 0.247, 0.2298], ["H", 0.9816, 0.5048, 0.2341], ["H", 0.0911, 0.4626, 0.3033], ["H", 0.0006, 0.8172, 0.2688], ["H", 0.7742, 0.6332, 0.886], ["H", 0.1058, 0.3875, 0.8898], ["H", 0.4156, 0.1487, 0.8847], ["H", 0.5283, 0.5137, 0.867]]}, "definitions": "The barrier for holes is the channel's valence edge less the insulator's, and that for electrons is the insulator's conduction edge less the channel's. By our own rule, the glass's valence edge passes over one filled level for every 20 anions, which in oxides usually puts it 0.2 to 0.7 eV under the highest, and with nitrogen can put it further. Its conduction edge passes over up to as many empty levels that are spread over fewer than ten atoms.", "run_times": ["r²SCAN and HSE06 on the channel in our DFT code, 2 runs (3 to 12 atoms): 8 to 30 s each on 16 vCPUs (AMD EPYC, Intel Xeon).", "melt, quench and vibrations of the glass with PET-MAD, 6 runs (130 atoms): 2,050 to 2,421 s each on 4 vCPUs (Intel Xeon).", "r²SCAN relaxation of the glass in our DFT code, 6 runs (130 atoms): 234 to 874 s each on 16 vCPUs (AMD EPYC).", "levels of the glass in our DFT code, once with HSE06 and twice with dielectric-dependent PBE0, 6 runs (130 atoms): 256 to 439 s each on 16 vCPUs (AMD EPYC).", "melt and quench of the film with PET-MAD, 16 runs (152 atoms): 2,511 to 3,055 s each on 4 vCPUs (AMD EPYC).", "relaxation of the sheet on the film with PET-MAD and D3, 16 runs (188 atoms): 616 to 870 s each on 4 vCPUs (AMD EPYC).", "r²SCAN+rVV10 relaxation of the stack in our DFT code, 16 runs (188 atoms): 75 to 127 s each on 16 vCPUs (AMD EPYC, Intel Xeon)."]}